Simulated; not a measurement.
{"formula": "HfNbN2", "space_group": "Pbcm", "property": "orbital make-up of the electronic states", "method": {"name": "r²SCAN, with Löwdin's projections of the states", "program": "our DFT code", "known_error": "In our tests on 61 crystals, our DFT code and VASP agreed within 0.05 eV on a centre and 1 point on a share nine times in ten, but another choice of orbitals often changes a share by 10 to 60% of itself, and typically moves a centre by 0.1 eV, or by 0.3 for an early metal's d and 0.7 for a metal's p."}, "notes": ["Our DFT code projects the states on free atoms' orbitals, made orthogonal by Löwdin's method, and our own script averages over energy, so counts and shares are approximate.", "A shell's centre is the mean energy of the middle 80% of its filled states, over all its element's atoms, and its marks are the means around their 10% and 90% points. Its count includes its share of the bonds, so a formally empty shell has one too.", "What a shell has below the lowest energy that is counted, as in the 2s bands of N, O and F, is left out, so its count can be short.", "Energies are from the Fermi level, and states are counted down to −12 eV. A shell may have gaps between its marks, so its centre is a mean and needn't be a level. Weight in a distant band can pull a mark far out, and the centre too.", "Densities of states are of both spins, and are converged to about 5%, except beside narrow peaks and in dips. Those at the Fermi level are averaged over about 0.1 eV, so beside a steep edge they take in its tail.", "The rest of the states lies in shells that aren't named, such as most elements' outer s, or in no orbital, as between the atoms. Most metals' empty p shells aren't projected on, so their neighbours' counts and shares take in part of that weight.", "These states are calculated without spin–orbit coupling, which would split Hf 5d."], "structure": {"cell": {"a": 6.115, "b": 5.288, "c": 5.508}, "sites": [["Hf", "4d", 0.1282, 0.081, 0.25], ["Nb", "4d", 0.38, 0.5857, 0.25], ["N", "4c", 0.3769, 0.25, 0], ["N", "4c", 0.8723, 0.25, 0]], "relaxed_in": "r²SCAN", "starting_structure": "a calculated one from the Alexandria database"}, "values": {"filled_shells": {"Hf 5d": {"electrons_per_atom": 2.4, "centre_eV": -4.38, "lower_mark_eV": -7.2, "upper_mark_eV": -0.8}, "Nb 4d": {"electrons_per_atom": 3.5, "centre_eV": -3.84, "lower_mark_eV": -7.1, "upper_mark_eV": -0.5}, "N 2p": {"electrons_per_atom": 4.1, "centre_eV": -5.46, "lower_mark_eV": -7.3, "upper_mark_eV": -3.3}}, "states_at_the_fermi_level_per_eV_per_atom": 0.29, "mean_states_per_eV_per_atom_in_ranges_from_the_fermi_level": {"−1.5 to 0 eV": 0.3, "−0.3 to 0 eV": 0.25, "0 to 0.3 eV": 0.34, "0 to 1.5 eV": 0.23}, "shares_at_the_fermi_level_percent": {"Nb 4d": 51, "Hf 5d": 30, "N 2p": 14, "the rest": 5}, "states_at_the_fermi_level_per_eV_per_atom_of_its_element": {"Hf 5d": 0.35, "Nb 4d": 0.58, "N 2p": 0.078}}, "ground_state": {"method": "r²SCAN", "program": "our DFT code", "energy_above_hull_meV_per_atom": 57, "magnetic_order": "none"}, "notes_on_the_results": {"notes": ["Within 1.5 eV of the Fermi level the density of states, per eV and atom and averaged over about 0.1 eV, is highest (0.39) at −0.50 eV. It stays above half of that from −2.48 to +0.97 eV, which reaches beyond those 1.5 eV. Within 1.5 eV of the Fermi level it is lowest (0.12) at +1.25 eV."]}, "run_times": {"this_property": ["Our DFT code, r²SCAN single point with density of states (16 atoms, 294 k-points, 1,716-point k-mesh for the density of states): 33 s on 16 vCPUs (AMD EPYC)."]}}